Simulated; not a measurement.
{"material": "amorphous SiO₂/largely crystalline HfO₂ with an oxide layer of 75% Po and 25% Lu", "family": "dipole layers between amorphous silica and largely crystalline hafnia", "design": {"dopant": "Lu", "codopant": "Po", "share": 75}, "added_cations_1e14_per_cm2": {"Lu": 1.81, "Po": 5.44}, "method": "Learned potentials made this structure. NEP89 quenched the two films, and PET-MAD relaxed them, and then, with every mass set to 25 u, melted the middle of the stack at 5000 K, held it at 3200 K for 4.5 ps, cooled it to 1400 K in 9 ps and then to 100 K, and relaxed it. r²SCAN at 500 eV (PAW, Γ point, dipole correction) then relaxed it for up to 12 steps, towards 0.12 eV/Å. Atoms tagged 0 stayed where the potentials put them, and those tagged 2 moved as one body. The undoped stacks' and crystalline oxides' values were calculated beforehand in the DFT code, with the same PAW files. A threshold shift is the vacuum step of a blank, which is the same stack with a layer of HfO₂, less this stack's.", "check_against_measurements": "This method missed its check: for six elements, differences between mean shifts were 0.32 V off, where 0.25 was allowed and predicting no change gives 0.44. That supports a large change's direction, and not its size. The other quantities are unchecked. No measured shift was compared for Lu. No measured shift was compared for Po.", "limits": "There is no silicon channel, gate metal or fixed charge, and the layer was put at the interface by hand. The potentials have no explicit long-range electrostatics. PET-MAD's energies favour large dipoles more than r²SCAN's do, so it probably exaggerates differences between layers. The slab's free faces can set its gap. The melt's height is fixed by an assumed volume for each oxide, which the added thickness mostly repeats.", "note": "This is one small glass. Its step scatters from glass to glass by 0.6 to 1.2 V, depending on the layer, so only the mean of many is a prediction. A state's shares are as the DFT code divides it among the atoms, and another division would give other shares.", "zero_of_the_shifts": "The blank only adds HfO₂ to HfO₂, which should shift nothing, yet its vacuum step lies 0.26 ± 0.05 V from that of the stack with no layer, for an unknown cause. So the zero of these shifts is unsure by about that much, and those from the blank were mostly more negative than the measured ones.", "threshold_shift_of_all_cells_V": {"mean": -0.796, "standard_error": 0.071, "cells": 125, "mean_from_the_stack_with_no_layer": -0.527}, "r2SCAN": {"vacuum_step_hafnia_less_silica_eV": -0.208, "slab_gap_eV": 1.471, "highest_filled_state_shares": {"Si": 0.0, "O": 0.95, "Hf": 0.04, "Po": 0.01, "Lu": 0.0}, "lowest_empty_state_shares": {"Si": 0.03, "O": 0.46, "Hf": 0.0, "Po": 0.51, "Lu": 0.0}, "threshold_shift_V": -1.587, "largest_force_left_eV_per_angstrom": 0.971, "dopants": {"Lu": {"effective_coordination_number": 5.81, "oxygen_bond_angstrom": 2.274, "share_of_its_oxygens_on_Si": 0.1, "share_of_its_oxygens_on_Hf": 0.7}, "Po": {"effective_coordination_number": 3.66, "oxygen_bond_angstrom": 2.095, "share_of_its_oxygens_on_Si": 0.36, "share_of_its_oxygens_on_Hf": 0.59}}, "Si_O_Si_bridges": 43, "oxygens_on_one_Si": 10, "O_O_bonds": 0}, "structure_from_the_learned_potentials": {"cell_angstrom": [10.5, 10.5, 29.0], "elements": "Si O O Si O O Si O O O O O O O O O O O Si Si O Si O O O O Si Si O O Si O O Si Si O Si O Si Si O O O O Si Si O O O O O O O Si Si O O O Si Si Si O O Si O O O Si O O O Si O O O O Hf O O O O Hf O O O O Hf O O O O O O Hf O Hf O O Hf O O O O Hf Hf Hf Hf Hf O Hf Hf Hf Hf O Hf Hf Hf O Hf O O O O Hf O Hf O O O O O O O O O O Hf O O Hf O Hf O O Po O Po O Po O O Lu O O O Po O O Lu O Po O O Po O O O", "tags": "00100110100011011001000010011011101100100111100001101101110010010111010111121121111211222212122221221222112121112122112211122111221212221122211211111111111111111111111", "positions_angstrom": [[9.808, 4.388, 5.902], [6.827, 3.411, 7.695], [9.325, 6.252, 12.082], [0.954, 9.727, 6.349], [6.502, 7.398, 5.353], [3.483, 1.307, 11.681], [2.884, 4.417, 8.936], [2.878, 5.903, 8.258], [8.608, 7.414, 9.699], [0.759, 0.532, 5.363], [5.803, 4.938, 5.905], [9.678, 7.114, 7.357], [4.661, 5.654, 11.961], [4.533, 3.346, 13.001], [9.866, 4.404, 7.516], [3.307, 8.549, 8.952], [9.037, 2.087, 14.759], [4.779, 7.23, 7.19], [6.358, 0.833, 6.337], [7.162, 0.321, 12.181], [8.28, 4.0, 5.507], [10.03, 7.358, 5.794], [0.396, 3.266, 5.409], [7.738, 0.859, 7.236], [6.366, 4.779, 9.949], [0.888, 8.255, 5.668], [6.811, 3.658, 6.099], [9.811, 6.8, 10.626], [2.155, 9.706, 11.746], [4.859, 0.7, 7.053], [10.459, 4.132, 8.995], [2.656, 7.172, 11.373], [7.583, 9.954, 13.489], [3.263, 0.778, 7.487], [5.804, 3.518, 9.081], [5.017, 6.929, 9.747], [3.914, 7.117, 8.533], [10.159, 9.804, 7.371], [4.9, 2.251, 11.923], [6.037, 6.415, 6.548], [4.265, 3.652, 8.514], [2.868, 4.592, 10.528], [5.533, 2.474, 10.374], [1.492, 3.675, 8.657], [5.76, 5.992, 10.826], [0.844, 1.93, 6.214], [7.196, 6.24, 7.707], [6.655, 10.052, 5.356], [10.175, 5.834, 5.227], [9.754, 10.272, 16.648], [10.469, 5.539, 9.837], [2.39, 1.992, 6.777], [0.296, 8.016, 11.027], [1.937, 0.805, 12.22], [7.415, 8.677, 5.75], [5.991, 1.343, 12.697], [9.713, 3.038, 9.973], [3.342, 0.804, 9.118], [9.21, 0.554, 7.883], [8.287, 7.394, 8.125], [9.665, 1.536, 10.655], [6.299, 2.237, 5.492], [8.869, 8.301, 5.106], [1.551, 8.162, 12.067], [10.222, 1.77, 7.414], [6.389, 9.991, 10.969], [8.467, 1.279, 11.728], [7.899, 6.166, 12.851], [7.6, 8.695, 7.393], [0.65, 1.325, 11.342], [2.43, 9.941, 7.017], [3.035, 5.636, 11.727], [7.73, 4.566, 13.199], [9.764, 6.236, 18.087], [6.259, 5.426, 20.234], [6.257, 9.073, 23.883], [6.044, 3.991, 17.935], [2.462, 2.591, 16.187], [2.759, 9.075, 23.885], [6.369, 2.749, 19.562], [1.168, 8.618, 18.599], [9.755, 9.416, 18.577], [9.177, 2.62, 18.816], [4.504, 6.67, 21.88], [4.765, 6.675, 14.557], [10.307, 7.336, 15.726], [4.502, 2.672, 23.457], [9.756, 6.634, 23.842], [1.006, 9.394, 22.071], [2.756, 3.82, 23.894], [7.378, 5.465, 17.809], [6.253, 1.379, 23.827], [1.311, 3.964, 18.541], [2.756, 0.01, 22.351], [0.998, 1.424, 21.872], [6.258, 0.01, 22.355], [4.502, 1.419, 21.871], [2.407, 5.11, 13.065], [9.757, 0.014, 22.357], [9.757, 9.077, 23.889], [9.746, 5.309, 20.324], [4.507, 9.392, 22.066], [8.006, 1.423, 21.875], [4.508, 7.926, 23.461], [2.868, 4.406, 17.335], [7.869, 1.381, 19.747], [1.003, 2.672, 23.462], [4.676, 1.486, 19.772], [6.251, 3.821, 23.884], [0.75, 6.508, 19.49], [8.145, 6.57, 19.609], [4.068, 4.876, 14.287], [8.009, 7.926, 23.462], [1.904, 6.27, 17.691], [6.254, 5.26, 22.36], [2.754, 5.261, 22.367], [4.62, 6.613, 19.735], [6.607, 7.824, 16.355], [1.006, 7.928, 23.466], [9.754, 1.381, 23.832], [4.081, 2.798, 18.326], [2.39, 5.299, 15.494], [2.681, 10.344, 16.395], [9.756, 5.264, 22.368], [8.009, 6.672, 21.879], [2.794, 9.777, 18.415], [4.738, 0.261, 18.126], [6.201, 0.212, 20.281], [8.007, 4.146, 22.074], [8.01, 9.395, 22.069], [2.726, 5.891, 20.232], [2.756, 6.633, 23.838], [9.618, 0.242, 20.14], [2.752, 1.379, 23.822], [1.005, 4.147, 22.079], [6.259, 6.63, 23.832], [8.599, 6.589, 16.522], [9.719, 7.904, 20.026], [4.501, 4.143, 22.069], [8.004, 2.674, 23.461], [9.753, 3.823, 23.894], [6.22, 9.076, 18.034], [7.675, 0.102, 18.176], [1.002, 6.675, 21.884], [6.066, 8.443, 14.502], [4.638, 3.945, 16.015], [1.074, 1.059, 15.924], [6.373, 7.854, 19.605], [4.199, 9.862, 10.338], [4.508, 5.364, 18.16], [8.235, 8.16, 18.004], [4.532, 1.617, 16.382], [7.76, 7.028, 14.222], [5.941, 10.252, 15.846], [9.254, 0.49, 9.482], [9.531, 3.83, 13.999], [2.968, 0.296, 20.144], [6.861, 6.722, 11.738], [7.868, 0.805, 16.029], [4.148, 8.283, 18.496], [1.772, 7.289, 15.781], [6.563, 2.375, 16.785], [1.134, 0.924, 18.186], [0.553, 2.404, 19.54], [1.797, 1.055, 13.766], [1.38, 7.944, 13.613], [9.145, 4.803, 15.643]]}, "structure_after_r2SCAN": {"cell_angstrom": [10.5, 10.5, 29.0], "elements": "Si O O Si O O Si O O O O O O O O O O O Si Si O Si O O O O Si Si O O Si O O Si Si O Si O Si Si O O O O Si Si O O O O O O O Si Si O O O Si Si Si O O Si O O O Si O O O Si O O O O Hf O O O O Hf O O O O Hf O O O O O O Hf O Hf O O Hf O O O O Hf Hf Hf Hf Hf O Hf Hf Hf Hf O Hf Hf Hf O Hf O O O O Hf O Hf O O O O O O O O O O Hf O O Hf O Hf O O Po O Po O Po O O Lu O O O Po O O Lu O Po O O Po O O O", "tags": "00100110100011011001000010011011101100100111100001101101110010010111010111121121111211222212122221221222112121112122112211122111221212221122211211111111111111111111111", "positions_angstrom": [[9.808, 4.388, 5.902], [6.827, 3.411, 7.695], [9.421, 6.426, 12.078], [0.954, 9.727, 6.349], [6.502, 7.398, 5.353], [3.606, 1.251, 11.604], [2.896, 4.42, 8.924], [2.878, 5.903, 8.258], [8.575, 7.434, 9.689], [0.759, 0.532, 5.363], [5.803, 4.938, 5.905], [9.678, 7.114, 7.357], [4.632, 5.83, 12.019], [4.464, 3.417, 12.728], [9.866, 4.404, 7.516], [3.317, 8.551, 8.923], [9.128, 1.847, 14.78], [4.779, 7.23, 7.19], [6.358, 0.833, 6.337], [7.208, 0.36, 12.225], [8.28, 4.0, 5.507], [10.03, 7.358, 5.794], [0.396, 3.266, 5.409], [7.738, 0.859, 7.236], [6.273, 4.716, 9.98], [0.888, 8.255, 5.668], [6.811, 3.658, 6.099], [9.824, 6.864, 10.578], [2.282, 9.721, 11.505], [4.859, 0.7, 7.053], [10.458, 4.148, 9.0], [2.63, 7.211, 11.226], [7.565, 10.014, 13.55], [3.263, 0.778, 7.487], [5.801, 3.479, 9.049], [5.027, 6.928, 9.74], [3.914, 7.117, 8.533], [10.159, 9.804, 7.371], [4.986, 2.25, 11.817], [6.037, 6.415, 6.548], [4.265, 3.652, 8.514], [2.983, 4.618, 10.505], [5.6, 2.346, 10.247], [1.494, 3.684, 8.69], [5.742, 5.976, 10.826], [0.844, 1.93, 6.214], [7.196, 6.24, 7.707], [6.655, 10.052, 5.356], [10.175, 5.834, 5.227], [9.52, 9.674, 16.292], [10.453, 5.564, 9.817], [2.39, 1.992, 6.777], [0.32, 8.117, 10.793], [2.023, 0.795, 12.073], [7.415, 8.677, 5.75], [6.132, 1.526, 12.672], [9.72, 3.043, 9.959], [3.334, 0.816, 9.102], [9.21, 0.554, 7.883], [8.287, 7.394, 8.125], [9.698, 1.54, 10.638], [6.299, 2.237, 5.492], [8.869, 8.301, 5.106], [1.531, 8.229, 11.884], [10.222, 1.77, 7.414], [6.338, 10.023, 11.099], [8.554, 1.241, 11.742], [8.005, 6.043, 12.768], [7.6, 8.695, 7.393], [0.725, 1.319, 11.224], [2.43, 9.941, 7.017], [3.022, 5.716, 11.658], [8.027, 4.41, 12.964], [9.554, 6.125, 17.74], [5.958, 4.973, 19.896], [5.979, 8.639, 23.547], [5.809, 3.654, 17.693], [2.159, 2.141, 16.048], [2.481, 8.642, 23.549], [6.109, 2.333, 19.284], [0.934, 8.209, 18.31], [9.519, 9.004, 18.313], [8.946, 2.263, 18.559], [4.226, 6.236, 21.544], [4.359, 6.658, 14.698], [10.058, 6.303, 15.083], [4.224, 2.238, 23.121], [9.477, 6.2, 23.506], [0.728, 8.961, 21.736], [2.478, 3.387, 23.558], [7.044, 5.274, 17.599], [5.975, 0.946, 23.492], [0.969, 3.561, 18.211], [2.478, -0.424, 22.015], [0.72, 0.991, 21.536], [5.98, -0.423, 22.019], [4.224, 0.986, 21.535], [2.298, 5.198, 12.942], [9.479, -0.42, 22.022], [9.479, 8.644, 23.553], [9.47, 4.922, 19.951], [4.229, 8.959, 21.73], [7.728, 0.99, 21.539], [4.229, 7.492, 23.125], [2.605, 3.99, 17.141], [7.635, 1.018, 19.399], [0.725, 2.238, 23.126], [4.398, 1.121, 19.452], [5.972, 3.387, 23.548], [0.488, 6.15, 19.227], [7.873, 6.229, 19.39], [3.918, 4.767, 14.179], [7.73, 7.493, 23.126], [1.676, 5.91, 17.425], [5.976, 4.827, 22.024], [2.476, 4.828, 22.031], [4.334, 6.196, 19.441], [6.433, 7.918, 16.16], [0.728, 7.495, 23.13], [9.476, 0.948, 23.496], [3.83, 2.505, 18.12], [2.148, 4.828, 15.28], [2.364, 9.789, 16.102], [9.478, 4.83, 22.032], [7.731, 6.239, 21.543], [2.532, 9.376, 18.111], [4.438, -0.071, 17.786], [5.932, -0.277, 19.864], [7.728, 3.713, 21.738], [7.732, 8.961, 21.733], [2.457, 5.413, 19.899], [2.478, 6.2, 23.502], [9.34, -0.148, 19.822], [2.474, 0.945, 23.486], [0.727, 3.714, 21.744], [5.981, 6.197, 23.496], [8.227, 6.355, 16.31], [9.505, 7.552, 19.818], [4.223, 3.71, 21.733], [7.726, 2.241, 23.125], [9.475, 3.39, 23.558], [5.961, 8.817, 18.175], [7.443, -0.194, 17.802], [0.724, 6.241, 21.548], [5.735, 8.258, 14.317], [4.414, 3.602, 15.741], [0.847, 0.531, 15.633], [6.065, 7.464, 19.581], [4.218, 9.883, 10.267], [4.266, 5.025, 17.818], [7.861, 7.831, 17.97], [4.3, 1.285, 16.03], [7.57, 6.753, 14.159], [5.384, 10.167, 15.134], [9.247, 0.498, 9.474], [9.487, 3.753, 14.334], [2.682, -0.046, 19.811], [6.949, 6.588, 11.66], [7.646, 0.422, 15.624], [3.922, 7.938, 18.321], [1.422, 6.781, 15.528], [6.308, 2.027, 16.523], [0.78, 0.481, 17.894], [0.316, 1.987, 19.244], [1.897, 0.923, 13.622], [1.292, 8.12, 13.42], [8.32, 4.34, 15.8]]}, "run_times": ["melt and quench of 2 cells with the learned potential PET-MAD, 64 runs (167 atoms): 2,198 to 5,566 s each on 4 vCPUs (AMD EPYC, Intel Xeon).", "r²SCAN relaxation, 126 runs (167 atoms): 464 to 2,508 s each on 16 vCPUs (AMD EPYC, Intel Xeon).", "HSE06 single point, 4 runs (167 atoms): 649 to 1,400 s each on 16 vCPUs (AMD EPYC, Intel Xeon)."]}